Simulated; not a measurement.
{"material": "amorphous Sn₂Ta₂O₉ on GaN", "family": "amorphous insulators on GaN and silicon carbide", "design": {"channel": "GaN", "host": "Ta", "guest": "Sn", "share": 0.5, "nitrogen": 0}, "what": "one cell of amorphous Sn₂Ta₂O₉", "formula": "Sn16Ta16O72", "method": "Quenched from the melt with the learned potential PET-MAD, which also gave the vibrations, and relaxed with its cell in r²SCAN (our DFT code). The gap with vibrations is from one snapshot, so its difference from the gap at rest is noisy. A gap is at Γ. It passes over one filled level for every 20 anions, and up to as many empty ones that are spread over fewer than ten atoms. The optical permittivity is from r²SCAN in VASP.", "check_against_measurements": {"summary": "Barriers for holes were compared with 18 photoemission values from three groups, mostly of simple oxides on GaN. A change of insulator within one group's values was 0.63 eV off, against 1.03 eV for predicting no change, but among the metal oxides alone it was hardly better than predicting no change. Barriers for electrons failed the same check (1.6 eV off, no better than no change), and oxynitrides, the interface's own dipole and the other properties are unchecked.", "properties": {"barrier for holes": {"bar": "missed, with an error in a change of 0.63 eV, where 0.5 was allowed and predicting no change gives 1.03", "least_change_taken_as_resolved": "0.65 eV"}}, "failed": {"barrier for electrons": "an error in a change of 1.63 eV, against a bar of 0.50 and 1.60 for predicting no change"}}, "known_limit": "Against 12 measured cases on GaN and SiC, ten of this method's conduction edges were within about 0.8 eV, as often high as low. MgO's was about 3 eV too low, and that of an oxide of Al and Ti 1.5 eV too high. So a change in the barrier for electrons between insulators was no better than predicting none.", "caveats": ["By our own rule, a cell is partly crystallised if its cations' strongest Bragg peak is over half a perfect crystal's. Glassy ones have 0.15 to 0.4 of it, and some lie between.", "The hybrid's gaps of these glasses can miss those of real films by about 2 eV either way. Silica's is 9.9 eV against a measured 8.9 (Afanas'ev and Stesmans, 2000), and MgO's barriers on GaN are 2.3 eV for holes and 0.1 for electrons, against a measured 1.2 and 2.8 (Supardan and colleagues, 2019)."], "quench_ps": 14.7, "partly_crystallised": false, "density_g_cm3": 6.938, "optical_permittivity_zz": 4.025, "gap_ev": {"r2scan": 3.014, "hse06": 4.066, "dielectric_dependent_pbe0": 4.802, "dielectric_dependent_pbe0_with_vibrations": 4.483}, "cations": {"Sn": {"anions_around": 5.688, "median_bond_angstrom": 2.062}, "Ta": {"anions_around": 5.812, "median_bond_angstrom": 1.981}}, "largest_force_left_ev_angstrom": 0.264, "structure_from_learned_potential": {"lattice_angstrom": [[11.271, 0.0, 0.0], [0.0, 11.271, 0.0], [0.0, 0.0, 11.271]], "sites_fractional": [["O", 0.5845, 0.3074, 0.293], ["O", 0.2051, 0.3518, 0.3778], ["O", 0.564, 0.4904, 0.8759], ["O", 0.1711, 0.0076, 0.7293], ["O", 0.089, 0.8292, 0.1559], ["O", 0.6804, 0.1092, 0.233], ["O", 0.7746, 0.6733, 0.7275], ["O", 0.0781, 0.608, 0.6545], ["Ta", 0.3888, 0.7909, 0.7262], ["O", 0.8586, 0.5877, 0.2067], ["Ta", 0.1403, 0.621, 0.8352], ["O", 0.0867, 0.3445, 0.6611], ["O", 0.3244, 0.1976, 0.0262], ["Ta", 0.5608, 0.4818, 0.297], ["Ta", 0.8199, 0.9271, 0.5326], ["O", 0.6107, 0.5355, 0.6517], ["Sn", 0.0263, 0.728, 0.5306], ["O", 0.2143, 0.7771, 0.7463], ["O", 0.3811, 0.1508, 0.2886], ["O", 0.3769, 0.4199, 0.9657], ["Sn", 0.7166, 0.2823, 0.1573], ["Sn", 0.1335, 0.1688, 0.6651], ["Ta", 0.4792, 0.8393, 0.4674], ["O", 0.818, 0.1016, 0.4804], ["O", 0.2836, 0.165, 0.5552], ["O", 0.8498, 0.7335, 0.5054], ["Sn", 0.6952, 0.8229, 0.7988], ["O", 0.0725, 0.7769, 0.9114], ["O", 0.993, 0.5529, 0.8815], ["O", 0.7971, 0.9084, 0.3675], ["Sn", 0.753, 0.9438, 0.2026], ["O", 0.1957, 0.3963, 0.1021], ["O", 0.5338, 0.7407, 0.7991], ["O", 0.6233, 0.8364, 0.1444], ["O", 0.1773, 0.4471, 0.8363], ["O", 0.4211, 0.7058, 0.5785], ["Sn", 0.9963, 0.378, 0.8226], ["O", 0.6785, 0.4602, 0.1569], ["O", 0.484, 0.6801, 0.029], ["Sn", 0.2179, 0.1611, 0.375], ["O", 0.736, 0.6307, 0.967], ["O", 0.4216, 0.9172, 0.6223], ["O", 0.7555, 0.1297, 0.9032], ["Ta", 0.039, 0.282, 0.1395], ["Ta", 0.8807, 0.0578, 0.832], ["Sn", 0.8896, 0.4828, 0.3413], ["Sn", 0.9602, 0.863, 0.0345], ["O", 0.3658, 0.7987, 0.361], ["O", 0.6865, 0.8641, 0.6225], ["O", 0.131, 0.7991, 0.4114], ["Ta", 0.1778, 0.9148, 0.8642], ["O", 0.0242, 0.9926, 0.9118], ["Ta", 0.7236, 0.6481, 0.1322], ["Ta", 0.2554, 0.313, 0.9338], ["O", 0.3374, 0.878, 0.1474], ["O", 0.8797, 0.0084, 0.101], ["O", 0.36, 0.5999, 0.7595], ["O", 0.0309, 0.4162, 0.2387], ["O", 0.73, 0.5176, 0.4138], ["O", 0.5917, 0.6362, 0.2412], ["O", 0.4004, 0.4639, 0.2305], ["O", 0.9546, 0.3683, 0.4764], ["Ta", 0.9162, 0.2119, 0.4112], ["Sn", 0.1147, 0.4578, 0.53], ["O", 0.6046, 0.7375, 0.4447], ["O", 0.2686, 0.2237, 0.784], ["O", 0.8126, 0.3135, 0.316], ["O", 0.2149, 0.6295, 0.2464], ["O", 0.5974, 0.2574, 0.0327], ["Sn", 0.4287, 0.5266, 0.6019], ["O", 0.0245, 0.5757, 0.4256], ["O", 0.2717, 0.525, 0.5203], ["O", 0.5001, 0.4917, 0.4463], ["O", 0.8327, 0.786, 0.1302], ["O", 0.9847, 0.1864, 0.7718], ["O", 0.2567, 0.63, 0.9536], ["O", 0.4273, 0.3655, 0.6752], ["Ta", 0.2102, 0.8102, 0.2677], ["O", 0.4698, 0.0366, 0.0702], ["O", 0.8394, 0.8852, 0.8792], ["Sn", 0.7076, 0.6385, 0.5458], ["O", 0.5985, 0.9329, 0.9111], ["Ta", 0.4245, 0.2069, 0.6566], ["O", 0.9833, 0.1692, 0.2684], ["O", 0.8241, 0.3907, 0.7914], ["O", 0.5458, 0.9774, 0.4013], ["O", 0.2204, 0.9936, 0.2918], ["O", 0.8227, 0.0249, 0.6862], ["Ta", 0.2372, 0.4668, 0.2467], ["Sn", 0.7209, 0.5284, 0.8164], ["Ta", 0.4262, 0.5713, 0.9184], ["Sn", 0.4798, 0.8565, 0.0363], ["O", 0.9777, 0.895, 0.5775], ["Sn", 0.5462, 0.1455, 0.3544], ["O", 0.0783, 0.2801, 0.9624], ["O", 0.2147, 0.0032, 0.0063], ["O", 0.8819, 0.2852, 0.0859], ["O", 0.5234, 0.1893, 0.5265], ["O", 0.3552, 0.8757, 0.884], ["Sn", 0.5802, 0.113, 0.9413], ["O", 0.5048, 0.1426, 0.7857], ["Ta", 0.3034, 0.0585, 0.1358], ["O", 0.0699, 0.1535, 0.4883], ["O", 0.1791, 0.1823, 0.19]]}, "structure_after_r2scan": {"lattice_angstrom": [[11.45, 0.314, 0.006], [0.314, 11.647, -0.083], [0.006, -0.083, 10.681]], "sites_fractional": [["O", 0.5637, 0.2948, 0.2756], ["O", 0.1829, 0.3377, 0.38], ["O", 0.5744, 0.5034, 0.8911], ["O", 0.1637, 0.0057, 0.7251], ["O", 0.0822, 0.8357, 0.1621], ["O", 0.6567, 0.0975, 0.2231], ["O", 0.7778, 0.6753, 0.7048], ["O", 0.0959, 0.5945, 0.6383], ["Ta", 0.3963, 0.7786, 0.7154], ["O", 0.8432, 0.5857, 0.1782], ["Ta", 0.1476, 0.6303, 0.8329], ["O", 0.076, 0.3495, 0.6688], ["O", 0.3368, 0.2098, 0.0394], ["Ta", 0.5799, 0.4664, 0.2871], ["Ta", 0.8327, 0.962, 0.5629], ["O", 0.6215, 0.5307, 0.6466], ["Sn", 0.0332, 0.7065, 0.5085], ["O", 0.2197, 0.771, 0.7374], ["O", 0.3571, 0.1502, 0.2931], ["O", 0.3862, 0.4238, 0.9753], ["Sn", 0.7042, 0.2552, 0.1445], ["Sn", 0.1213, 0.1736, 0.6924], ["Ta", 0.4883, 0.8394, 0.4536], ["O", 0.8126, 0.1311, 0.5251], ["O", 0.2657, 0.1708, 0.5646], ["O", 0.878, 0.6439, 0.4566], ["Sn", 0.707, 0.8179, 0.8079], ["O", 0.0789, 0.7813, 0.9097], ["O", 0.9987, 0.5788, 0.8811], ["O", 0.8045, 0.9354, 0.3893], ["Sn", 0.7468, 0.9468, 0.2168], ["O", 0.2164, 0.4205, 0.1351], ["O", 0.5477, 0.7481, 0.7774], ["O", 0.6221, 0.8368, 0.1568], ["O", 0.1826, 0.4611, 0.8457], ["O", 0.4294, 0.6917, 0.5564], ["Sn", 0.0044, 0.406, 0.8372], ["O", 0.6847, 0.4254, 0.1475], ["O", 0.4861, 0.6875, 0.0328], ["Sn", 0.1864, 0.1615, 0.378], ["O", 0.7267, 0.6728, 0.9476], ["O", 0.4188, 0.9025, 0.6078], ["O", 0.7318, 0.1028, 0.8619], ["Ta", 0.0065, 0.2543, 0.138], ["Ta", 0.8902, 0.0756, 0.8713], ["Sn", 0.8992, 0.5067, 0.3314], ["Sn", 0.9548, 0.8576, 0.0354], ["O", 0.3754, 0.8033, 0.3445], ["O", 0.7053, 0.9123, 0.649], ["O", 0.1429, 0.8007, 0.4236], ["Ta", 0.18, 0.9131, 0.861], ["O", 0.0313, 0.9893, 0.9385], ["Ta", 0.7169, 0.6786, 0.1274], ["Ta", 0.2568, 0.333, 0.9691], ["O", 0.3241, 0.8875, 0.1361], ["O", 0.8595, 0.0035, 0.0926], ["O", 0.3779, 0.5996, 0.7566], ["O", 0.9741, 0.3923, 0.2098], ["O", 0.7306, 0.4967, 0.3946], ["O", 0.6048, 0.6231, 0.2358], ["O", 0.4134, 0.4931, 0.2402], ["O", 0.9428, 0.3868, 0.4715], ["Ta", 0.9013, 0.2288, 0.4338], ["Sn", 0.1232, 0.4418, 0.5241], ["O", 0.6323, 0.7529, 0.4528], ["O", 0.2539, 0.2385, 0.8026], ["O", 0.797, 0.2682, 0.3097], ["O", 0.2317, 0.6535, 0.2374], ["O", 0.5926, 0.2421, 0.0088], ["Sn", 0.4367, 0.5178, 0.5904], ["O", 0.0727, 0.5547, 0.3819], ["O", 0.2847, 0.5045, 0.4812], ["O", 0.524, 0.4543, 0.4499], ["O", 0.8355, 0.7938, 0.1589], ["O", 0.9833, 0.2045, 0.8146], ["O", 0.2632, 0.638, 0.9569], ["O", 0.4145, 0.3723, 0.6828], ["Ta", 0.2127, 0.8215, 0.2659], ["O", 0.4642, 0.0326, 0.0735], ["O", 0.8472, 0.8829, 0.8828], ["Sn", 0.7162, 0.6225, 0.5297], ["O", 0.5973, 0.9211, 0.9187], ["Ta", 0.4003, 0.2166, 0.6629], ["O", 0.9968, 0.1667, 0.2991], ["O", 0.8341, 0.4145, 0.812], ["O", 0.5367, 0.9777, 0.3903], ["O", 0.2089, 0.0004, 0.2927], ["O", 0.9132, 0.0282, 0.7078], ["Ta", 0.2562, 0.4993, 0.2787], ["Sn", 0.718, 0.5426, 0.8095], ["Ta", 0.4272, 0.5706, 0.9301], ["Sn", 0.4743, 0.8579, 0.0373], ["O", 0.9464, 0.8417, 0.5806], ["Sn", 0.523, 0.1458, 0.3488], ["O", 0.0791, 0.3179, 0.986], ["O", 0.2311, 0.0254, 0.9776], ["O", 0.8693, 0.2193, 0.0514], ["O", 0.5007, 0.1895, 0.5276], ["O", 0.3569, 0.8631, 0.8787], ["Sn", 0.5685, 0.0958, 0.9311], ["O", 0.4731, 0.1241, 0.7822], ["Ta", 0.2976, 0.0665, 0.1307], ["O", 0.0527, 0.1554, 0.5157], ["O", 0.1617, 0.1801, 0.1672]]}, "run_times": ["r²SCAN and HSE06 on the channel's crystal in our DFT code (4 atoms): 11 s on 16 vCPUs (Intel Xeon).", "melt, quench and vibrations of the glass with PET-MAD, 6 runs (104 atoms): 1,680 to 3,561 s each on 4 vCPUs (AMD EPYC).", "r²SCAN relaxation of the glass in our DFT code, 6 runs (104 atoms): 320 to 1,345 s each on 16 vCPUs (Intel Xeon).", "levels of the glass in our DFT code, once with HSE06 and twice with dielectric-dependent PBE0, 6 runs (104 atoms): 347 to 1,735 s each on 16 vCPUs (Intel Xeon).", "melt and quench of the insulator on the channel with PET-MAD, 10 runs (281 atoms): 1,075 to 1,643 s each on 16 vCPUs (AMD EPYC).", "r²SCAN relaxation of the stack in our DFT code, 10 runs (371 atoms): 473 to 1,008 s each on 16 vCPUs (Intel Xeon)."]}